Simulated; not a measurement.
{"formula": "La4Ru3", "space_group": "C2/m", "property": "relaxed structure and formation energy", "method": {"name": "r²SCAN", "program": "dft", "known_error": "On alloys and other crystals with few anions or none in our tests, it missed measured formation enthalpies by 0.05 eV per atom and volumes by 1.5% on average. Its competing phases and elements may have used any of our builds. Put on one zero, their energies agreed within 0.13 meV per atom in nine of ten, but about one magnetic run in fifty ended in another state."}, "notes": ["A learned potential took the relaxation's first steps, and DFT finished it. No distortion of lower symmetry was looked for, except any that an order of spins or orbitals brings, so the crystal may be unstable against one.", "The hull is built from a list of measured and predicted phases of these elements, in the same method. Most of those were relaxed by a learned potential and then loosely by DFT, which in a few left the potential's cell as it was.", "In our tests the cohesive energies of 22 transition metals missed by 0.4 eV per atom on average, and a compound carries its elements' errors in proportion.", "The states at the Fermi level are averaged over about 0.1 eV.", "A label such as La1 counts that element's sites, in the structure's order.", "The formation energy is relative to double hcp La and hcp Ru.", "Our list of phases has no other structure of this formula, so none was compared."], "structure": {"cell": {"a": 8.246, "b": 15.601, "c": 6.21, "beta": 120.02}, "sites": [["La", "4g", 0, 0.1758, 0], ["La", "4i", 0.3053, 0, 0.1831], ["La", "8j", 0.2375, 0.3611, 0.3339], ["Ru", "4i", 0.0074, 0, 0.2653], ["Ru", "8j", 0.1169, 0.299, 0.7382]], "relaxed_in": "r²SCAN", "before_relaxation": {"source": "a calculated one, made by putting other elements into a structure from the Materials Project or the Crystallography Open Database and relaxing it with the learned potential PET-OMat", "space_group": "C2/m", "cell": {"a": 8.431, "b": 15.082, "c": 6.269, "beta": 118.68}, "sites": [["La", "4g", 0, 0.1742, 0], ["La", "4i", 0.3133, 0, 0.194], ["La", "8j", 0.2467, 0.3612, 0.3363], ["Ru", "4i", 0.0027, 0, 0.2611], ["Ru", "8j", 0.1138, 0.2992, 0.7393]]}}, "values": {"formation_energy_eV_per_atom": -0.236, "energy_above_hull_meV_per_atom": 40, "cohesive_energy_eV_per_atom": 5.18, "band_gap_eV": 0.0, "states_at_fermi_level_per_eV_per_atom": 0.53, "unenhanced_sommerfeld_coefficient_mJ_per_K2_per_mol_of_atoms": 1.26, "density_g_per_cm3": 8.25, "volume_Å3_per_atom": 24.7, "magnetic_order": "none", "dimensions_of_bonding": 3, "is_polar": false, "nearest_neighbours_Å": {"Ru–Ru": 2.6, "La–Ru": 2.69}, "neighbours": {"La1": "6 Ru (2 at 2.76, 2 at 2.97 and 2 at 3.18 Å) and 8 La at 3.51 to 3.72 Å", "La2": "4 Ru (1 at 2.69, 1 at 2.75 and 2 at 3.19 Å, the nearest two 73° apart) and 9 La at 3.51 to 3.86 Å", "La3": "7 Ru at 2.89 to 3.80 Å and 9 La at 3.53 to 4.04 Å", "Ru1": "8 La (2 at 2.69 to 2.75 and 6 at 3.17 to 3.28 Å) and 2 Ru at 2.98 and 3.24 Å", "Ru2": "2 Ru at 2.60 and 3.25 Å and 7 La at 2.76 to 3.45 Å"}, "lowest_mixture_of_other_formulas": [{"formula": "LaRu", "space_group": "P6_3/mmc", "share_of_atoms": 0.571, "formation_energy_eV_per_atom": -0.244, "structure_is_from": "OQMD"}, {"formula": "La2Ru", "space_group": "Pnma", "share_of_atoms": 0.429, "formation_energy_eV_per_atom": -0.319, "structure_is_from": "OQMD"}], "energy_above_that_mixture_meV_per_atom": 40}, "notes_on_the_results": {"notes": ["The relaxed crystal is itself among the listed phases, one built by analogy with a form of Ce₄Ru₃.", "No lower state came from starting with parallel or opposed spins."]}, "run_times": {"relaxation_and_ground_state": ["The learned potential PET-MAD, first guess at the structure, which DFT may not use (14 atoms): 11 s on 4 vCPUs (Intel Xeon).", "r²SCAN single point, 8 runs (14 atoms): from 13 s (105 k-points, light settings) to 2.1 min (288 k-points) on 4 vCPUs, summing to 7.3 min.", "r²SCAN single point, 4 runs (light settings): from 10 s (14 atoms, 150 k-points) to 32 s (28 atoms, 60 k-points, spin-polarised) on 16 vCPUs (Intel Xeon 6975P-C), summing to 83 s.", "r²SCAN single point (28 atoms, 75 k-points, spin-polarised, light settings): 4 s on one H100 GPU.", "r²SCAN relaxation (14 atoms, 120 k-points, 9 steps): 5.9 min on 4 vCPUs (AMD EPYC 7R43).", "r²SCAN single point with band energies (14 atoms, 144 k-points, bands at 209 k-points): 4 s on one H100 GPU.", "Together these used 76 vCPU-minutes and 8 s of an H100."]}}